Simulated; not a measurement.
{"formula": "Sr3Sn2", "space_group": "P4/mbm", "property": "relaxed structure and formation energy", "method": {"name": "r²SCAN", "program": "dft", "known_error": "On alloys and other crystals with few anions or none in our tests, it missed measured formation enthalpies by 0.05 eV per atom and volumes by 1.5% on average. Its competing phases and elements may have used any of our builds. Put on one zero, their energies agreed within 0.13 meV per atom in nine of ten, but about one magnetic run in fifty ended in another state."}, "notes": ["A learned potential took the relaxation's first steps, and DFT finished it. No distortion of lower symmetry was looked for, except any that an order of spins or orbitals brings, so the crystal may be unstable against one.", "The values with spin–orbit coupling rest on a further run, with no atom moved and the spins started along c. All the others leave it out.", "The hull is built from a list of measured and predicted phases of these elements, in the same method. Most of those were relaxed by a learned potential and then loosely by DFT, which in a few left the potential's cell as it was.", "The states at the Fermi level are averaged over about 0.1 eV.", "A label such as Sr1 counts that element's sites, in the structure's order.", "The formation energy is relative to fcc Sr (ferromagnetic in r²SCAN, unlike the real metal; the moments lower that metal by about 8 meV per Sr atom) and grey Sn.", "r²SCAN puts grey tin, the reference for Sn, about 0.1 eV per atom too far below white tin, the metal (against the real difference in Mehl et al., arXiv:2010.07168). So a metal's formation energy can be about 0.1 eV too high for each Sn atom, as our fit to measured intermetallics also finds, with a wide scatter. That changes its energy above the hull only where elemental Sn is a competing phase."], "caution": "Some of these results are doubtful; see the notes after them.", "values": {"formation_energy_eV_per_atom": -0.696, "energy_above_hull_meV_per_atom": 73, "cohesive_energy_eV_per_atom": 3.08, "band_gap_eV": 0.0, "states_at_fermi_level_per_eV_per_atom": 0.59, "unenhanced_sommerfeld_coefficient_mJ_per_K2_per_mol_of_atoms": 1.39, "density_g_per_cm3": 4.45, "volume_Å3_per_atom": 37.31, "magnetic_order": "ferromagnetic", "kind_of_order_is_decided_in_this_method": false, "net_moment_μB_per_formula_unit": 0.58, "formation_energy_with_spin_orbit_eV_per_atom": -0.7, "band_gap_with_spin_orbit_eV": 0.0, "dimensions_of_bonding": 3, "is_polar": false, "nearest_neighbours_Å": {"Sn–Sn": 2.94, "Sr–Sn": 3.5}, "neighbours": {"Sr1": "4 Sn at 3.50 Å and 8 Sr at 4.06 Å", "Sr2": "6 Sn (4 at 3.54 and 2 at 3.56 Å) and 4 Sr at 4.06 Å", "Sn": "1 Sn at 2.94 Å and 8 Sr (2 at 3.50, 4 at 3.54 and 2 at 3.56 Å)"}, "lowest_mixture_of_other_formulas": [{"formula": "Sr2Sn", "space_group": "Pnma", "share_of_atoms": 0.6, "formation_energy_eV_per_atom": -0.753, "structure_is_from": "the Materials Project"}, {"formula": "SrSn", "space_group": "Cmcm", "share_of_atoms": 0.4, "formation_energy_eV_per_atom": -0.795, "structure_is_from": "the Materials Project"}], "energy_above_that_mixture_meV_per_atom": 73}, "structure": {"cell": {"a": 8.767, "c": 4.854}, "sites": [["Sr", "2a", 0, 0, 0], ["Sr", "4h", 0.1708, 0.6708, 0.5], ["Sn", "4g", 0.3813, 0.8813, 0]], "relaxed_in": "r²SCAN", "before_relaxation": {"source": "a calculated one from the Alexandria database", "space_group": "P4/mbm", "cell": {"a": 8.747, "c": 4.889}, "sites": [["Sr", "2a", 0, 0, 0], ["Sr", "4h", 0.1683, 0.6683, 0.5], ["Sn", "4g", 0.3778, 0.8778, 0]]}}, "notes_on_the_results": {"notes": ["Another structure of this formula, one built by analogy with a form of Ba₃Sn₂, in space group P4_32_12, lies 46 meV per atom below the crystal. That structure has a formation energy of −0.742 eV per atom and 35.4 Å³ per atom, and is listed with 20 atoms in its primitive cell. On its own mesh of k-points, that structure's gap is 0.6 eV in r²SCAN (a full calculation, which looks between those k-points, may find it up to 1 eV narrower, or closed).", "The magnetic order is undecided, since a rougher run with opposed spins, which are slight within the atomic spheres, ended near or below parallel spins and wasn't followed up. DFT often gives a metal weak moments that the real one lacks, so this one's may not be real.", "Its states at the Fermi level have no value with spin–orbit coupling, since the ground state and the further runs with it and without it don't all have the same net moment, which may or may not be the coupling's doing."]}, "run_times": {"relaxation_and_ground_state": ["The learned potential PET-MAD, first guess at the structure, which DFT may not use (10 atoms): 9 s on 4 vCPUs (Intel Xeon).", "r²SCAN single point, 6 runs (10 atoms): from 9 s (80 k-points, light settings) to 17 s (80 k-points, spin-polarised, light settings) on 4 vCPUs (AMD EPYC), summing to 76 s.", "r²SCAN single point, 3 runs (20 atoms, spin-polarised, light settings): from 8 s (54 k-points) to 9 s (40 k-points) on 16 vCPUs (AMD EPYC), summing to 26 s.", "r²SCAN relaxation, 4 runs (10 atoms): from 7 s (108 k-points, 5 steps) to 19 s (108 k-points, spin-polarised, 6 steps) on 16 vCPUs, summing to 53 s.", "r²SCAN single point with band energies (10 atoms, 250 k-points, bands at 74 k-points, spin-polarised): 14 s on 16 vCPUs (AMD EPYC).", "r²SCAN single point with density of states (10 atoms, 54 k-points, 432-point k-mesh for the density of states, spin-polarised): 13 s on 16 vCPUs (AMD EPYC).", "r²SCAN+SOC single point with density of states (10 atoms, 54 k-points, 432-point k-mesh for the density of states): 33 s on 16 vCPUs (AMD EPYC).", "Together these used 43 vCPU-minutes."]}}